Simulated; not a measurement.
{"formula": "RbLu(NH2)4", "space_group": "C2/c", "property": "electric field gradients and quadrupole couplings", "method": {"name": "r²SCAN", "program": "dft", "known_error": "In our tests on 74 crystals, 83 quadrupole couplings of various elements lay typically 10% from the measured ones, and within 25% four times in five, though small ones can be far off."}, "notes": ["The gradients are for atoms at rest. Vzz is the tensor's principal value of largest size. A coupling is the size of eQVzz/h, for the isotope's tabulated quadrupole moment Q (Stone, IAEA, INDC(NDS)-0833, 2021). A site's number counts its element's sites in the structure's order.", "Spin–orbit coupling is left out, which can move the gradients at and beside Lu. In our tests it moved some heavy elements' by next to nothing, and Bi's in Bi₂Se₃ by over half.", "Our tests had no ²H, and no ¹⁴N in a molecule. Where water or a CH₃, NH₃ or NH₄ group turns, a measured coupling is an average, and can be far smaller.", "The remaining notes are on the crystal's structure and ground state.", "The gap in r²SCAN is typically 20 to 30% too narrow, by our tests."], "caution": "Some of these results are doubtful; see the notes after them.", "structure": {"cell": {"a": 7.188, "b": 17.034, "c": 5.752, "beta": 116.16}, "sites": [["Rb", "4e", 0, 0.1931, 0.25], ["Lu", "4e", 0, 0.4361, 0.25], ["N", "8f", 0.201, 0.458, 0.6919], ["N", "8f", 0.2036, 0.3421, 0.1875], ["H", "8f", 0.1467, 0.313, 0.0148], ["H", "8f", 0.1527, 0.0201, 0.2403], ["H", "8f", 0.1542, 0.1397, 0.7891], ["H", "8f", 0.2039, 0.4209, 0.8328]], "relaxed_in": "r²SCAN", "starting_structure": "a guess, made by putting other elements into another crystal's structure, and relaxing or resizing it with learned potentials"}, "values": {"sites": {"Rb": {"Vzz_1e21_V_per_m2": 5.29, "asymmetry": 0.33, "isotope": "87Rb", "quadrupole_coupling_size_MHz": 17.1, "highest_NQR_line_MHz": 8.69}, "Lu": {"Vzz_1e21_V_per_m2": -5.14, "asymmetry": 0.88, "isotope": "175Lu", "quadrupole_coupling_size_MHz": 434, "highest_NQR_line_MHz": 85.3}, "N1": {"Vzz_1e21_V_per_m2": -6.72, "asymmetry": 0.88, "Vzz_axis": "at 88° to the line to its nearest atom, an H", "isotope": "14N", "quadrupole_coupling_size_MHz": 3.32, "highest_NQR_line_MHz": 3.22}, "N2": {"Vzz_1e21_V_per_m2": -7.67, "asymmetry": 0.78, "Vzz_axis": "at 89° to the line to its nearest atom, an H", "isotope": "14N", "quadrupole_coupling_size_MHz": 3.79, "highest_NQR_line_MHz": 3.58}, "H1": {"Vzz_1e21_V_per_m2": 3.82, "asymmetry": 0.13, "isotope": "2H", "quadrupole_coupling_size_MHz": 0.264, "highest_NQR_line_MHz": 0.207}, "H2": {"Vzz_1e21_V_per_m2": 3.89, "asymmetry": 0.1, "isotope": "2H", "quadrupole_coupling_size_MHz": 0.269, "highest_NQR_line_MHz": 0.208}, "H3": {"Vzz_1e21_V_per_m2": 3.92, "asymmetry": 0.13, "isotope": "2H", "quadrupole_coupling_size_MHz": 0.271, "highest_NQR_line_MHz": 0.212}, "H4": {"Vzz_1e21_V_per_m2": 3.62, "asymmetry": 0.11, "isotope": "2H", "quadrupole_coupling_size_MHz": 0.25, "highest_NQR_line_MHz": 0.194}}}, "ground_state": {"method": "r²SCAN", "program": "dft", "energy_above_hull_meV_per_atom": 0, "magnetic_order": "none"}, "notes_on_the_results": {"notes": ["By Löwdin's projections, N1's p orbital along the axis of Vzz holds 1.73 electrons, and the two across it 1.37 each on average; N2's p orbital along the axis of Vzz holds 1.78 electrons, and the two across it 1.37 each on average. These counts move charge from anions to cations, so they compare only between sites with like neighbours, and to about 0.03 electron. In our tests such counts followed large changes of a gradient, but not always those of about 10%.", "Where the asymmetry is near 1, Vzz's sign and axis say little."]}, "run_times": {"this_property": ["r²SCAN single point with electric field gradients (28 atoms, 135 k-points): 15 s on 16 vCPUs (Intel Xeon).", "r²SCAN single point (28 atoms, 135 k-points): 16 s on 16 vCPUs (Intel Xeon).", "Together these used 8.3 vCPU-minutes."]}}